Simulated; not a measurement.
{"formula": "C13H9BrN2", "space_group": "P-1", "property": "effective masses", "method": {"name": "r²SCAN+rVV10 without spin–orbit coupling or phonons, as the bare bands' conductivity masses, averaged over each edge's carriers at 300 K", "program": "The DFT code and BoltzTraP2 26.3.1", "known_error": "We have no test on crystals of molecules, whose masses depend strongly on the functional, and whose real carriers often hop as small polarons."}, "notes": ["A carrier's mass is the harmonic mean over directions.", "The distance to the next band is the least at one k-point, among the states within 0.1 eV of the edge."], "caution": "The crystal's structure or ground state is in some doubt; see the notes after the results.", "values": {"electron_mass_mₑ": 1.0, "electron_masses_by_direction_mₑ": {"normal to the ac plane": 0.42, "at 4° from a": 2.2, "at 5° from the normal to the ab plane": 7.8}, "electron_density_of_states_mass_mₑ": 1.6, "effective_density_of_conduction_states_at_300_K_per_cm3": 5.2e+19, "conduction_bottom_at": "Γ", "distance_to_the_next_conduction_band_eV": 0.0, "hole_mass_mₑ": 1.6, "hole_masses_by_direction_mₑ": {"at 12° from b": 0.64, "at 15° from a": 4.0, "at 7° from the normal to the ab plane": 16}, "hole_density_of_states_mass_mₑ": 2.5, "effective_density_of_valence_states_at_300_K_per_cm3": 9.8e+19, "valence_top_at": "Γ", "distance_to_the_next_valence_band_eV": 0.01}, "structure": {"cell": {"a": 6.634, "b": 7.057, "c": 12.958, "alpha": 83.01, "beta": 79.05, "gamma": 65.37}, "sites": [["C", "2i", 0.0269, 0.0564, 0.2623], ["C", "2i", 0.0039, 0.7592, 0.911], ["C", "2i", 0.0165, 0.9326, 0.6211], ["C", "2i", 0.0423, 0.7608, 0.7996], ["C", "2i", 0.1386, 0.8577, 0.216], ["C", "2i", 0.1555, 0.5647, 0.7531], ["C", "2i", 0.213, 0.6785, 0.2765], ["C", "2i", 0.3278, 0.4681, 0.2419], ["C", "2i", 0.3795, 0.4233, 0.1347], ["C", "2i", 0.3939, 0.2957, 0.3146], ["C", "2i", 0.4463, 0.9453, 0.8239], ["C", "2i", 0.491, 0.2208, 0.1022], ["C", "2i", 0.504, 0.0925, 0.2827], ["H", "2i", 0.1421, -0.0061, 0.4099], ["H", "2i", 0.1019, 0.7731, 0.5957], ["H", "2i", 0.1188, 1.0188, 0.5863], ["H", "2i", 0.1577, 0.8553, 0.1311], ["H", "2i", 0.1854, 0.6905, 0.361], ["H", "2i", 0.3262, 0.5513, 0.0768], ["H", "2i", 0.3561, 0.1043, 0.8482], ["H", "2i", 0.447, 0.0376, 0.6603], ["H", "2i", 0.4726, 0.8087, 0.9809], ["N", "2i", 0.0292, 0.2417, -0.002], ["N", "2i", 0.2483, 0.4083, 0.7114], ["Br", "2i", 0.3371, 0.3325, 0.4625]], "relaxed_in": "r²SCAN+rVV10", "starting_structure": "a measured one from the Crystallography Open Database"}, "ground_state": {"method": "r²SCAN+rVV10", "program": "dft", "energy_above_hull_meV_per_atom": 334, "magnetic_order": "none"}, "notes_on_the_results": {"notes": ["The remaining notes are on the crystal's structure and ground state.", "Its volume ends 8% smaller than in the measured structure from which it began. The calculation leaves out thermal and zero-point expansion.", "In our tests on crystals of molecules, so narrow a gap in r²SCAN+rVV10 was typically 25 to 40% narrower than HSE06's, which may itself be too narrow."]}, "run_times": {"this_property": ["r²SCAN+rVV10 single point with band energies, 5 runs (50 atoms, 24 k-points): from 16 s (bands at 62 k-points) to 40 s (bands at 320 k-points) on 16 vCPUs (AMD EPYC), summing to 2.5 min.", "BoltzTraP2, band interpolation and Boltzmann transport (50 atoms, 4 bands, 536 irreducible k-points): 8 s on 4 vCPUs (AMD EPYC).", "Together these used 41 vCPU-minutes."]}}